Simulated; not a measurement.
{"formula": "SrTiSi2O7", "space_group": "C2", "property": "relaxed structure and formation energy", "method": {"name": "r²SCAN", "program": "dft", "known_error": "On oxides and halides in our tests, it missed measured formation enthalpies by 0.07 eV per atom and volumes by 1% on average. Its competing phases and elements may have used any of our builds. Put on one zero, their energies agreed within 0.13 meV per atom in nine of ten, but about one magnetic run in fifty ended in another state."}, "notes": ["A learned potential took the relaxation's first steps, and DFT finished it. No distortion of lower symmetry was looked for, except any that an order of spins or orbitals brings, so the crystal may be unstable against one.", "The hull is built from a list of measured and predicted phases of these elements, in the same method. Most of those were relaxed by a learned potential and then loosely by DFT, which in a few left the potential's cell as it was.", "In our tests the cohesive energies of 22 transition metals missed by 0.4 eV per atom on average, and a compound carries its elements' errors in proportion.", "A label such as O1 counts that element's sites, in the structure's order.", "In a wide-gap oxide of Ti, V, Nb, Ta, Mo or W, the gap in r²SCAN is typically 0 to 15% below the measured edge of absorption, by our tests."], "structure": {"cell": {"a": 6.864, "b": 8.371, "c": 4.607, "beta": 99.07}, "sites": [["Sr", "2a", 0, 0, 0], ["Ti", "2a", 0, 0.5924, 0], ["Si", "4c", 0.213, 0.2688, 0.4289], ["O", "2b", 0, 0.1934, 0.5], ["O", "4c", 0.1358, 0.774, 0.2694], ["O", "4c", 0.1644, 0.4338, 0.2402], ["O", "4c", 0.2075, 0.6339, 0.7809]], "relaxed_in": "r²SCAN", "before_relaxation": {"source": "a calculated one from the Alexandria database", "space_group": "C2", "cell": {"a": 6.918, "b": 8.489, "c": 4.656, "beta": 99.21}, "sites": [["Sr", "2a", 0, 0, 0], ["Ti", "2a", 0, 0.5948, 0], ["Si", "4c", 0.2124, 0.2719, 0.4264], ["O", "2b", 0, 0.1966, 0.5], ["O", "4c", 0.1347, 0.7767, 0.273], ["O", "4c", 0.1629, 0.4369, 0.24], ["O", "4c", 0.2099, 0.6383, 0.7864]]}}, "values": {"formation_energy_eV_per_atom": -3.172, "energy_above_hull_meV_per_atom": 59, "cohesive_energy_eV_per_atom": 6.42, "band_gap_eV": 3.33, "gap_is_direct": true, "least_direct_gap_eV": 3.33, "density_g_per_cm3": 3.86, "volume_Å3_per_atom": 11.88, "magnetic_order": "none", "dimensions_of_bonding": 3, "is_polar": true, "nearest_neighbours_Å": {"Si–O": 1.6, "Ti–O": 1.9, "Sr–O": 2.37}, "neighbours": {"Sr": "8 O (4 at 2.37 to 2.38 and 4 at 2.76 to 2.82 Å)", "Ti": "6 O (2 at 1.90, 2 at 1.97 and 2 at 2.09 Å) [TiO₆ octahedron, angles 82 to 104°]", "Si": "4 O at 1.60 to 1.67 Å [SiO₄ tetrahedron, angles 104 to 119°]", "O1": "2 Si at 1.67 Å (136° apart) and 2 Sr at 2.82 Å", "O2 and O4": "1 Si at 1.60 to 1.63 Å, 1 Ti at 1.90 to 2.09 Å (Si–O–Ti 132 to 142°) and 1 Sr at 2.37 to 2.38 Å", "O3": "1 Si at 1.64 Å, 1 Ti at 1.97 Å (Si–O–Ti 157°) and 1 Sr at 2.76 Å"}, "shortest_distances_of_other_pairs_Å": {"Si–Si": 3.1, "Sr–Si": 3.19, "Ti–Si": 3.35, "Sr–Ti": 3.41}, "lowest_mixture_of_other_formulas": [{"formula": "Sr4Ti5Si4O22", "space_group": "C2/m", "share_of_atoms": 0.636, "formation_energy_eV_per_atom": -3.315, "structure_is_from": "the Materials Project"}, {"formula": "SiO2", "space_group": "P3_221", "share_of_atoms": 0.273, "formation_energy_eV_per_atom": -3.021, "structure_is_from": "the Materials Project"}, {"formula": "SrSiO3", "space_group": "C2/c", "share_of_atoms": 0.091, "formation_energy_eV_per_atom": -3.271, "structure_is_from": "the Materials Project"}], "energy_above_that_mixture_meV_per_atom": 59}, "notes_on_the_results": {"notes": ["Through its 8 O, Sr shares edges with 3 Ti and 2 Si, and corners with 2 Sr and 6 Si. Through its 6 O, Ti shares edges with 3 Sr, and corners with 6 Si. Through its 4 O, Si shares an edge with 1 Sr, and corners with 3 Sr, 3 Ti and 1 Si (Si–O–Si 136°).", "The formation energy is relative to fcc Sr (ferromagnetic in r²SCAN, unlike the real metal; the moments lower that metal by about 8 meV per Sr atom), ω-Ti (lower in r²SCAN than its usual form), diamond Si and O₂ molecules.", "Another structure of this formula, one from the Materials Project in space group Cmcm, lies 46 meV per atom below the crystal. That structure has a formation energy of −3.218 eV per atom and 12.5 Å³ per atom, and is listed with 22 atoms in its primitive cell. On its own mesh of k-points, that structure's gap is 4.3 eV in r²SCAN. The Materials Project or the COD lists a sample in that space group.", "No moments survive from a start with parallel spins.", "The band gap is direct, at Γ. The conduction bands are as low at the zone-boundary point k = (0, 1, 0), to within 0.01 eV. Here k is in the reciprocal axes of the conventional cell."]}, "run_times": {"relaxation_and_ground_state": ["The learned potential PET-MAD, first guess at the structure, which DFT may not use (11 atoms): 10 s on 4 vCPUs (Intel Xeon).", "r²SCAN single point, 2 runs (11 atoms): 20 s (75 k-points, spin-polarised) and 35 s (324 k-points) on 4 vCPUs (Intel Xeon).", "r²SCAN relaxation (11 atoms, 75 k-points, 6 steps): 31 s on 4 vCPUs (Intel Xeon).", "r²SCAN single point with band energies (11 atoms, 75 k-points, bands at 145 k-points): 5 s on 16 vCPUs (AMD EPYC).", "r²SCAN single point with band energies (11 atoms, 75 k-points, bands at 10 k-points): 15 s on 4 vCPUs (Intel Xeon).", "Together these used 8.7 vCPU-minutes."]}}